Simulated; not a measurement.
{"formula": "Zr5InBi3", "space_group": "P6_3/mcm", "property": "Bader charges", "method": {"name": "r²SCAN, with Bader's analysis of the density", "program": "our DFT code", "known_error": "In our tests on over 100 crystals, our DFT code's and VASP's mean charges of an element differed by 0.01 e in the median, and by about 0.3 e at most, in perchlorates, where our DFT code's match a calculation with all the electrons."}, "notes": ["Sites are numbered by element in the order of the structure's list, and are given only where an element's atoms differ by 0.05 e or more.", "A Bader charge is not an oxidation state: in a salt it's usually smaller, and in an alloy it also counts how the atoms share the space.", "Our own script averages the atoms' charges, and gives any maximum of the density on a bond between two like atoms of a non-metal or metalloid to those atoms.", "Electrons between the atoms, as in an electride, count as an atom's unless the density has a maximum there.", "The values leave out spin–orbit coupling."], "values": {"mean_charges_e": {"Zr": 1.04, "In": -1.01, "Bi": -1.39}, "charges_of_unlike_sites_e": {"Zr1": 0.84, "Zr2": 1.17}, "mean_basin_volumes_Å3": {"Zr": 17.9, "In": 24.7, "Bi": 31.3}}, "structure": {"cell": {"a": 8.961, "c": 5.986}, "sites": [["Zr", "4d", "1/3", "2/3", 0], ["Zr", "6g", 0.2791, 0, 0.25], ["In", "2b", 0, 0, 0], ["Bi", "6g", 0.6156, 0, 0.25]], "relaxed_in": "r²SCAN", "starting_structure": "a calculated one from the Open Quantum Materials Database"}, "ground_state": {"method": "r²SCAN", "program": "our DFT code", "energy_above_hull_meV_per_atom": 0, "magnetic_order": "none"}, "notes_on_the_results": {"notes": ["The remaining notes are on the crystal's structure and ground state.", "Spin–orbit coupling takes the ground state's density of states at the Fermi level from 0.41 to 0.31 per eV per atom."]}, "run_times": {"this_property": ["Our DFT code, r²SCAN single point with Bader charges (18 atoms, 324 k-points): 18 s on 16 vCPUs (AMD EPYC)."]}}